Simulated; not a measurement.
{"material": "amorphous SiO₂/largely crystalline HfO₂ with an oxide layer of 75% Al and 25% Li", "family": "dipole layers between amorphous silica and largely crystalline hafnia", "design": {"dopant": "Al", "codopant": "Li", "share": 25}, "added_cations_1e14_per_cm2": {"Al": 5.44, "Li": 1.81}, "method": "Learned potentials made this structure. NEP89 quenched the two films, and PET-MAD relaxed them, and then, with every mass set to 25 u, melted the middle of the stack at 5000 K, held it at 3200 K for 4.5 ps, cooled it to 1400 K in 9 ps and then to 100 K, and relaxed it. r²SCAN at 500 eV (PAW, Γ point, dipole correction) then relaxed it for up to 12 steps, towards 0.12 eV/Å. Atoms tagged 0 stayed where the potentials put them, and those tagged 2 moved as one body. The undoped stacks' and crystalline oxides' values were calculated beforehand in the DFT code, with the same PAW files. A threshold shift is the vacuum step of a blank, which is the same stack with a layer of HfO₂, less this stack's.", "check_against_measurements": "This method missed its check: for six elements, differences between mean shifts were 0.32 V off, where 0.25 was allowed and predicting no change gives 0.44. That supports a large change's direction, and not its size. The other quantities are unchecked. Measured with Al alone, in other stacks: +40 mV for each 10¹⁴/cm² (Suarez-Segovia et al., IEEE Electron Device Letters), and +0.12 V for 0.56 nm of its oxide (Zheng et al., IEEE Transactions on Electron Devices, 2022). No measured shift was compared for Li.", "limits": "There is no silicon channel, gate metal or fixed charge, and the layer was put at the interface by hand. The potentials have no explicit long-range electrostatics. PET-MAD's energies favour large dipoles more than r²SCAN's do, so it probably exaggerates differences between layers. The slab's free faces can set its gap. The melt's height is fixed by an assumed volume for each oxide, which the added thickness mostly repeats.", "note": "This is one small glass. Its step scatters from glass to glass by 0.6 to 1.2 V, depending on the layer, so only the mean of many is a prediction. A state's shares are as the DFT code divides it among the atoms, and another division would give other shares.", "zero_of_the_shifts": "The blank only adds HfO₂ to HfO₂, which should shift nothing, yet its vacuum step lies 0.26 ± 0.05 V from that of the stack with no layer, for an unknown cause. So the zero of these shifts is unsure by about that much, and those from the blank were mostly more negative than the measured ones.", "threshold_shift_of_all_cells_V": {"mean": -0.305, "standard_error": 0.081, "cells": 128, "mean_from_the_stack_with_no_layer": -0.041}, "r2SCAN": {"vacuum_step_hafnia_less_silica_eV": 0.824, "slab_gap_eV": 3.174, "highest_filled_state_shares": {"O": 0.96, "Si": 0.0, "Hf": 0.04, "Li": 0.0, "Al": 0.0}, "lowest_empty_state_shares": {"O": 0.69, "Si": 0.21, "Hf": 0.04, "Li": 0.05, "Al": 0.02}, "threshold_shift_V": -2.823, "largest_force_left_eV_per_angstrom": 0.049, "dopants": {"Al": {"effective_coordination_number": 3.92, "oxygen_bond_angstrom": 1.768, "share_of_its_oxygens_on_Si": 0.14, "share_of_its_oxygens_on_Hf": 0.86}, "Li": {"effective_coordination_number": 2.32, "oxygen_bond_angstrom": 1.89, "share_of_its_oxygens_on_Si": 0.4, "share_of_its_oxygens_on_Hf": 0.6}}, "Si_O_Si_bridges": 46, "oxygens_on_one_Si": 4, "O_O_bonds": 0}, "HSE06_on_that_structure": {"vacuum_step_hafnia_less_silica_eV": 0.804, "slab_gap_eV": 4.137}, "structure_from_the_learned_potentials": {"cell_angstrom": [10.5, 10.5, 28.0], "elements": "O O O O Si O O Si O O O Si O O Si O O Si O O O O O O O O O O Si O Si O Si O O Si O Si O O O O Si O Si O O Si O O Si Si Si O O Si O O O O O Si Si O Si Si O Si Si Si O O O O O O O O O O O Hf Hf O Hf Hf O O O O O O O O O O O O O Hf O Hf O Hf O O O Hf O O O O Hf O O O O O Hf O Hf O Hf Hf Hf Hf Hf Hf Hf Hf O O O Hf Hf O O Hf O O O Hf O Hf O Li Li O O Al O O Al O O Al O Al Al O Al O", "tags": "101111010100111100110011010010011000100010010101010101110000000101001001112111112221212111222121222222121211122211112212112111112122122222221112111111111111111111", "positions_angstrom": [[1.089, 1.788, 9.844], [8.316, 8.392, 5.28], [1.744, 4.135, 14.304], [1.625, 0.369, 12.074], [1.279, 1.789, 11.446], [8.104, 7.521, 11.944], [6.318, 6.711, 5.102], [4.186, 2.525, 11.223], [1.421, 1.264, 5.355], [6.345, 0.713, 9.89], [6.534, 1.057, 5.78], [5.37, 5.598, 5.793], [3.969, 9.761, 10.026], [4.301, 5.316, 9.552], [8.313, 9.052, 11.402], [0.005, 2.697, 11.952], [9.181, 1.003, 5.422], [1.27, 0.757, 8.652], [7.888, 2.204, 11.528], [8.686, 4.732, 12.02], [0.269, 9.429, 5.556], [5.67, 9.144, 5.588], [5.236, 1.562, 12.033], [3.132, 7.505, 8.874], [2.613, 5.385, 7.396], [6.607, 5.74, 10.771], [7.86, 4.992, 7.958], [8.038, 2.604, 7.138], [5.039, 5.463, 10.989], [3.978, 0.631, 5.556], [2.709, 4.539, 6.012], [9.094, 6.184, 9.903], [2.65, 8.777, 9.797], [3.137, 3.019, 6.309], [5.168, 0.045, 7.854], [8.206, 8.943, 8.18], [1.461, 9.721, 9.187], [0.126, 0.5, 5.939], [1.202, 4.577, 5.42], [2.591, 0.856, 7.726], [4.492, 4.052, 14.925], [9.595, 8.329, 7.602], [6.825, 8.054, 5.863], [4.385, 6.462, 12.06], [2.78, 1.459, 6.224], [4.11, 1.903, 9.728], [8.992, 4.563, 5.618], [8.125, 6.062, 11.211], [10.44, 6.802, 5.628], [4.805, 3.963, 11.566], [10.389, 5.257, 6.101], [1.942, 9.322, 12.631], [3.793, 6.082, 8.237], [9.55, 9.786, 12.028], [9.341, 3.614, 9.747], [6.685, 1.136, 11.389], [3.939, 5.173, 5.124], [8.042, 10.459, 7.615], [7.034, 8.044, 7.492], [0.086, 0.824, 7.551], [4.993, 6.322, 7.194], [9.786, 8.22, 5.986], [7.77, 4.099, 6.608], [8.147, 9.009, 9.801], [9.235, 4.966, 8.827], [4.823, 0.455, 9.338], [6.305, 4.276, 5.95], [5.329, 0.082, 6.231], [9.1, 3.3, 11.326], [7.97, 1.132, 6.503], [10.423, 5.112, 7.735], [2.028, 8.382, 11.259], [6.13, 6.504, 14.724], [2.0, 0.44, 18.642], [5.854, 7.015, 22.844], [1.925, 6.777, 18.889], [7.411, 3.934, 18.625], [10.009, 3.462, 19.268], [7.426, 9.442, 17.563], [7.09, 10.159, 12.073], [8.616, 1.763, 21.082], [1.896, 8.76, 22.471], [4.482, 0.012, 21.371], [7.18, 6.852, 18.66], [9.73, 3.513, 21.371], [5.932, 5.128, 18.843], [5.894, 5.258, 20.888], [3.309, 6.625, 15.078], [0.423, 2.776, 16.764], [5.822, 8.954, 14.262], [8.295, 7.009, 22.897], [3.044, 0.011, 22.895], [3.367, 5.262, 21.083], [7.343, 3.961, 15.87], [0.603, 7.013, 22.843], [4.611, 3.537, 19.303], [5.854, 3.511, 22.846], [0.646, 8.759, 20.886], [3.044, 3.511, 22.898], [1.895, 5.261, 22.47], [8.295, 0.01, 22.895], [7.148, 8.76, 22.472], [4.718, 10.407, 19.218], [1.896, 1.759, 22.471], [8.509, 7.099, 16.277], [0.644, 5.262, 20.884], [9.921, 10.409, 19.268], [0.963, 8.777, 18.654], [4.624, 7.062, 19.211], [3.367, 1.762, 21.082], [8.618, 8.76, 21.082], [8.615, 5.262, 21.081], [4.615, 2.031, 15.179], [9.827, 5.228, 17.541], [5.21, 8.196, 16.934], [2.638, 2.695, 11.767], [8.295, 3.512, 22.898], [5.894, 1.753, 20.889], [4.503, 7.517, 13.789], [0.644, 1.752, 20.887], [7.006, 8.145, 15.837], [6.249, 1.245, 14.46], [7.147, 1.759, 22.473], [5.889, 8.73, 18.756], [8.687, 3.487, 17.266], [3.434, 6.94, 17.457], [3.664, 1.73, 18.774], [1.052, 4.917, 18.645], [4.481, 3.512, 21.375], [0.425, 1.731, 18.681], [3.044, 7.011, 22.896], [5.895, 8.759, 20.888], [2.354, 8.546, 17.156], [9.732, 0.012, 21.369], [7.147, 5.261, 22.473], [3.367, 8.761, 21.081], [0.604, 3.513, 22.84], [4.482, 7.013, 21.372], [5.854, 0.012, 22.844], [0.603, 0.011, 22.843], [2.038, 3.08, 18.834], [1.039, 2.348, 14.982], [8.944, 1.489, 17.539], [9.732, 7.012, 21.369], [8.299, 9.547, 14.598], [2.388, 4.417, 12.624], [1.233, 8.974, 15.754], [10.353, 9.37, 17.031], [4.554, 1.826, 17.047], [5.961, 4.977, 15.598], [0.837, 9.043, 13.798], [10.22, 1.125, 14.264], [2.907, 4.926, 15.359], [9.913, 7.394, 19.123], [2.769, 1.455, 14.834], [8.984, 10.25, 17.71], [3.371, 9.1, 13.308], [6.855, 10.271, 13.92], [9.842, 10.0, 13.79], [2.358, 5.155, 16.999], [8.83, 6.69, 17.94], [5.089, 5.46, 17.057]]}, "structure_after_r2SCAN": {"cell_angstrom": [10.5, 10.5, 28.0], "elements": "O O O O Si O O Si O O O Si O O Si O O Si O O O O O O O O O O Si O Si O Si O O Si O Si O O O O Si O Si O O Si O O Si Si Si O O Si O O O O O Si Si O Si Si O Si Si Si O O O O O O O O O O O Hf Hf O Hf Hf O O O O O O O O O O O O O Hf O Hf O Hf O O O Hf O O O O Hf O O O O O Hf O Hf O Hf Hf Hf Hf Hf Hf Hf Hf O O O Hf Hf O O Hf O O O Hf O Hf O Li Li O O Al O O Al O O Al O Al Al O Al O", "tags": "101111010100111100110011010010011000100010010101010101110000000101001001112111112221212111222121222222121211122211112212112111112122122222221112111111111111111111", "positions_angstrom": [[1.126, 1.743, 9.872], [8.316, 8.392, 5.28], [2.137, 3.938, 14.354], [1.828, 0.251, 12.021], [1.335, 1.681, 11.482], [8.164, 7.463, 11.934], [6.318, 6.711, 5.102], [4.219, 2.445, 11.261], [1.421, 1.264, 5.355], [6.371, 0.6, 9.98], [6.534, 1.057, 5.78], [5.37, 5.598, 5.793], [4.002, 9.695, 9.989], [4.345, 5.35, 9.551], [8.435, 8.991, 11.394], [0.029, 2.583, 11.929], [9.181, 1.003, 5.422], [1.27, 0.757, 8.652], [7.916, 2.15, 11.501], [8.781, 4.676, 12.02], [0.269, 9.429, 5.556], [5.67, 9.144, 5.588], [5.26, 1.488, 12.086], [3.121, 7.503, 8.793], [2.613, 5.385, 7.396], [6.715, 5.611, 10.716], [7.86, 4.992, 7.958], [8.038, 2.604, 7.138], [5.139, 5.396, 10.97], [3.978, 0.631, 5.556], [2.709, 4.539, 6.012], [9.155, 6.173, 9.903], [2.668, 8.751, 9.752], [3.137, 3.019, 6.309], [5.168, 0.045, 7.854], [8.206, 8.943, 8.18], [1.474, 9.706, 9.165], [0.126, 0.5, 5.939], [1.202, 4.577, 5.42], [2.591, 0.856, 7.726], [4.936, 3.831, 14.935], [9.595, 8.329, 7.602], [6.825, 8.054, 5.863], [4.611, 6.402, 12.085], [2.78, 1.459, 6.224], [4.156, 1.838, 9.756], [8.992, 4.563, 5.618], [8.2, 5.996, 11.222], [10.44, 6.802, 5.628], [4.84, 3.896, 11.508], [10.389, 5.257, 6.101], [2.196, 9.192, 12.596], [3.793, 6.082, 8.237], [9.718, 9.674, 11.995], [9.352, 3.599, 9.731], [6.73, 1.047, 11.488], [3.939, 5.173, 5.124], [8.042, 10.459, 7.615], [7.034, 8.044, 7.492], [0.086, 0.824, 7.551], [4.993, 6.322, 7.194], [9.786, 8.22, 5.986], [7.77, 4.099, 6.608], [8.214, 8.981, 9.793], [9.235, 4.966, 8.827], [4.874, 0.4, 9.372], [6.305, 4.276, 5.95], [5.329, 0.082, 6.231], [9.142, 3.228, 11.316], [7.97, 1.132, 6.503], [10.423, 5.112, 7.735], [2.133, 8.281, 11.211], [6.5, 6.302, 14.677], [2.53, 0.122, 18.631], [6.416, 6.664, 22.862], [2.454, 6.463, 18.938], [7.94, 3.628, 18.632], [10.541, 3.146, 19.265], [7.922, 9.142, 17.578], [7.235, 10.056, 12.092], [9.179, 1.413, 21.099], [2.459, 8.41, 22.488], [5.045, -0.339, 21.388], [7.701, 6.53, 18.685], [10.292, 3.163, 21.388], [6.442, 4.796, 18.857], [6.457, 4.907, 20.906], [3.694, 6.4, 15.084], [0.954, 2.465, 16.778], [6.114, 8.833, 14.381], [8.858, 6.659, 22.914], [3.606, -0.34, 22.912], [3.93, 4.911, 21.1], [7.839, 3.737, 15.864], [1.165, 6.662, 22.86], [5.164, 3.187, 19.295], [6.416, 3.16, 22.863], [1.208, 8.409, 20.903], [3.607, 3.16, 22.916], [2.458, 4.91, 22.488], [8.858, -0.34, 22.912], [7.711, 8.409, 22.489], [5.261, 10.077, 19.23], [2.459, 1.408, 22.488], [8.896, 6.782, 16.264], [1.207, 4.911, 20.902], [10.451, 10.072, 19.274], [1.452, 8.438, 18.669], [5.155, 6.729, 19.235], [3.929, 1.412, 21.099], [9.181, 8.41, 21.099], [9.178, 4.911, 21.098], [5.05, 1.824, 15.15], [10.331, 4.914, 17.524], [5.698, 7.898, 16.974], [2.67, 2.63, 11.787], [8.857, 3.162, 22.915], [6.457, 1.402, 20.906], [4.837, 7.381, 13.848], [1.206, 1.402, 20.904], [7.434, 7.899, 15.852], [6.668, 1.157, 14.252], [7.709, 1.409, 22.49], [6.426, 8.393, 18.804], [9.19, 3.184, 17.269], [3.931, 6.638, 17.511], [4.212, 1.391, 18.779], [1.563, 4.596, 18.68], [5.044, 3.162, 21.392], [0.965, 1.411, 18.707], [3.607, 6.66, 22.913], [6.457, 8.408, 20.905], [2.819, 8.215, 17.151], [10.295, -0.339, 21.387], [7.71, 4.91, 22.49], [3.929, 8.41, 21.098], [1.166, 3.162, 22.858], [5.044, 6.662, 21.389], [6.417, -0.338, 22.861], [1.166, -0.339, 22.86], [2.574, 2.765, 18.844], [1.486, 2.124, 14.977], [9.472, 1.172, 17.538], [10.295, 6.661, 21.386], [8.645, 9.364, 14.574], [2.48, 4.383, 12.648], [1.606, 8.572, 15.753], [10.803, 9.007, 17.042], [5.045, 1.488, 16.998], [6.447, 4.757, 15.583], [1.099, 8.87, 13.748], [10.62, 0.983, 14.182], [3.36, 4.687, 15.373], [10.431, 7.041, 19.106], [3.217, 1.258, 14.764], [9.487, 9.941, 17.741], [3.64, 8.91, 13.22], [7.184, 10.09, 13.961], [10.146, 9.871, 13.75], [2.865, 4.858, 17.027], [9.321, 6.368, 17.921], [5.599, 5.19, 17.062]]}, "run_times": ["melt and quench of 2 cells with the learned potential PET-MAD, 64 runs (162 atoms): 2,732 to 5,122 s each on 4 vCPUs (AMD EPYC, Intel Xeon).", "r²SCAN relaxation, 128 runs (162 atoms): 128 to 1,038 s each on 16 vCPUs (AMD EPYC, Intel Xeon).", "HSE06 single point, 4 runs (162 atoms): 562 to 957 s each on 16 vCPUs (AMD EPYC, Intel Xeon)."]}